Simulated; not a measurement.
{"material": "amorphous In₄₅Sn₄₀W₁₅ oxide", "family": "amorphous oxide semiconductors", "design": {"base": "In", "second": "W", "second_percent": 15, "third": "Sn", "third_percent": 40, "fourth": null, "fourth_percent": 0}, "nominal_atomic_percent": {"In": 15.38, "O": 65.81, "Sn": 13.68, "W": 5.13}, "method": "One cell of this glass, which learned potentials quenched from the melt and DFT then relaxed. One cell's values scatter about the glass's. Springs kept the hot anions from pairing. So fast a quench leaves more disorder than a real glass has, and the composition may really crystallise or unmix. VASP then calculated the cells in r²SCAN+rVV10 at one k-point, without spin. A cell counts as relaxed if no force is over 0.15 eV/Å. A learned potential proposes how the ions follow a strain or a field, and directions in which it slides are pinned. That can leave one cell's modulus a fifth too high. The moduli are Voigt's averages, an upper bound. Neighbours are counted within 1.32 times the cation's usual distance to its three nearest anions, and their means are over the cations. The mean bond length averages each kind of bond's median. The formation energy is from the elements' crystals and molecules, whose runs had their own cutoff and k-meshes, with no correction. The electrons' responses are plain r²SCAN's. The spectrum is of independent electrons on a finer mesh, with the empty bands raised by HSE06's shift. Tauc's line is fitted where α is 30,000 to 200,000 per cm, and no gap is given where it ends well below the cells' lowest transitions. The index is at 633 nm, from ε∞ in a finite field, with that spectrum's dispersion.", "check_against_measurements": {"summary": "Against measurements on dense films and bulk glasses of oxides and oxynitrides, this method's mean error, and its root-mean-square error in a change, were: density 1% low and 5% (45 cases); Young's modulus 18% low and 21% (29 cases); index 1% high and 3% (34 cases); dielectric constant κ 3% low and 37% (76 cases); Tauc gap 13% low and 23% (31 cases, and 1 with no value). Over amorphous materials of all sorts, they were 1% high and 2% for 50 bond lengths, and 1% high and 13% for 53 coordination numbers. No formation energy or thermal conductivity was compared.", "properties": {"density": {"bar": "met", "least_change_taken_as_resolved": "12%"}, "Young's modulus": {"bar": "missed, with an error in a change of 21% (23% among films), against a bar of 11% and 64% for predicting no change", "least_change_taken_as_resolved": "26%"}, "refractive index": {"bar": "missed, with an error in a change of 4.1% among films, against a bar of 3.5% and 19% for predicting no change", "least_change_taken_as_resolved": "7%"}, "dielectric constant κ": {"bar": "missed, with an error in a change of 37% (45% among films), against a bar of 15% and 90% for predicting no change", "least_change_taken_as_resolved": "57%"}, "mean bond length": {"bar": "missed, with an error in a change of 2.7% among films, against a bar of 2% and 22% for predicting no change", "least_change_taken_as_resolved": "4%"}, "mean coordination number": {"bar": "missed, with an error in a change of 13% (15% among films), against a bar of 10% and 69% for predicting no change", "least_change_taken_as_resolved": "17%"}}}, "atoms_in_the_cell": {"In": 16, "O": 67, "Sn": 14, "W": 5}, "density_g_per_cm3": 6.925, "youngs_modulus_gpa": 94.218, "mean_coordination": 5.771, "mean_bond_length_angstrom": 2.085, "formation_energy_ev_per_atom": -1.862, "bulk_modulus_gpa": 95.046, "shear_modulus_gpa": 35.293, "failures": [], "structure_from_the_learned_potential": {"cubic_cell_side_angstrom": 10.979, "positions_angstrom": {"In": [[9.096, 7.124, 10.107], [10.11, 2.091, 0.624], [10.945, 4.394, 5.977], [0.91, 4.437, 9.117], [5.763, 2.462, 10.727], [10.471, 9.807, 5.981], [8.874, 7.51, 2.861], [1.221, 1.455, 7.338], [8.621, 4.062, 9.064], [1.207, 7.377, 0.58], [9.082, 1.3, 7.752], [2.746, 1.522, 4.556], [3.639, 10.223, 9.78], [6.14, 6.049, 4.145], [5.462, 7.317, 0.258], [5.778, 10.793, 6.12]], "O": [[1.818, 5.477, 7.384], [5.386, 9.3, 10.552], [2.75, 7.782, 4.514], [3.287, 1.175, 6.869], [7.343, 10.129, 4.795], [10.823, 8.282, 9.953], [4.437, 1.663, 9.351], [1.699, 5.461, 1.8], [3.118, 0.631, 0.639], [9.793, 0.78, 5.671], [2.023, 9.314, 10.957], [4.404, 9.374, 5.47], [7.513, 10.835, 7.738], [1.379, 8.49, 2.446], [3.664, 2.897, 3.03], [6.86, 0.621, 10.351], [0.86, 3.07, 10.773], [0.081, 0.148, 0.548], [1.463, 10.757, 5.906], [8.105, 9.338, 2.239], [9.154, 4.028, 1.041], [2.674, 8.788, 8.279], [7.729, 5.72, 2.863], [6.07, 3.912, 4.262], [1.337, 5.472, 4.768], [1.918, 0.455, 9.22], [5.162, 10.198, 8.223], [2.491, 3.032, 8.56], [7.32, 1.681, 4.375], [1.973, 6.116, 10.075], [5.075, 4.169, 8.144], [7.445, 6.714, 0.365], [3.572, 10.034, 2.75], [10.308, 6.1, 3.603], [10.632, 10.874, 8.07], [3.657, 3.507, 6.004], [4.028, 5.712, 3.809], [6.889, 4.119, 10.25], [0.939, 8.145, 6.158], [9.147, 2.091, 9.746], [1.222, 0.629, 3.302], [7.859, 7.41, 4.839], [6.613, 7.797, 7.217], [5.571, 8.015, 3.324], [9.205, 8.549, 7.08], [7.858, 6.071, 8.447], [7.981, 8.989, 9.769], [4.137, 6.565, 6.795], [10.193, 6.73, 1.12], [6.859, 5.385, 6.114], [8.071, 3.053, 7.306], [4.716, 6.707, 9.378], [3.655, 7.573, 1.469], [4.683, 0.926, 4.545], [9.27, 0.855, 2.732], [10.177, 8.772, 4.139], [0.101, 2.955, 2.453], [5.785, 1.849, 6.898], [1.066, 2.527, 5.291], [6.301, 0.377, 2.345], [10.116, 5.345, 9.589], [5.282, 5.522, 1.443], [10.85, 3.097, 7.678], [6.442, 2.931, 1.648], [3.828, 3.496, 0.289], [9.478, 3.495, 4.722], [9.603, 5.886, 6.486]], "Sn": [[5.884, 6.008, 7.879], [10.537, 1.803, 4.058], [0.706, 7.444, 4.231], [3.546, 4.614, 1.982], [2.889, 6.802, 8.488], [2.588, 2.151, 10.427], [1.738, 10.502, 1.725], [10.698, 4.896, 2.047], [5.6, 2.185, 3.324], [3.095, 5.346, 5.604], [7.244, 4.798, 1.165], [0.411, 10.138, 9.782], [7.593, 3.421, 5.439], [2.662, 9.221, 6.285]], "W": [[7.755, 10.817, 3.199], [8.269, 7.136, 6.576], [4.308, 2.595, 7.56], [3.841, 8.324, 3.104], [6.737, 10.172, 9.313]]}}, "structure_relaxed_by_dft": {"cubic_cell_side_angstrom": 10.96, "positions_angstrom": {"In": [[9.107, 7.12, 10.106], [10.067, 2.058, 0.652], [10.914, 4.376, 5.962], [0.92, 4.445, 9.109], [5.767, 2.452, 10.688], [10.448, 9.793, 5.944], [8.849, 7.498, 2.861], [1.205, 1.462, 7.326], [8.647, 4.039, 9.063], [1.244, 7.37, 0.595], [9.044, 1.266, 7.75], [2.729, 1.499, 4.542], [3.646, 10.247, 9.741], [6.136, 6.033, 4.158], [5.448, 7.322, 0.298], [5.769, 10.764, 6.09]], "O": [[1.817, 5.501, 7.382], [5.386, 9.282, 10.499], [2.743, 7.728, 4.517], [3.278, 1.171, 6.865], [7.322, 10.088, 4.738], [10.848, 8.244, 9.904], [4.415, 1.647, 9.339], [1.703, 5.459, 1.804], [3.101, 0.652, 0.661], [9.751, 0.777, 5.646], [2.048, 9.304, 10.932], [4.378, 9.345, 5.415], [7.484, 10.789, 7.673], [1.403, 8.484, 2.466], [3.638, 2.87, 3.011], [6.861, 0.611, 10.292], [0.834, 3.068, 10.775], [0.07, 0.114, 0.541], [1.47, 10.734, 5.88], [8.119, 9.332, 2.187], [9.129, 4.018, 1.039], [2.65, 8.789, 8.27], [7.708, 5.706, 2.86], [6.039, 3.889, 4.266], [1.33, 5.443, 4.76], [1.904, 0.476, 9.204], [5.144, 10.175, 8.174], [2.487, 3.044, 8.559], [7.306, 1.656, 4.348], [2.0, 6.099, 10.082], [5.055, 4.174, 8.144], [7.436, 6.716, 0.361], [3.549, 10.052, 2.777], [10.277, 6.066, 3.595], [10.618, 10.849, 8.041], [3.616, 3.507, 6.006], [4.032, 5.678, 3.813], [6.885, 4.115, 10.214], [0.923, 8.122, 6.148], [9.134, 2.059, 9.738], [1.189, 0.63, 3.294], [7.84, 7.389, 4.849], [6.609, 7.8, 7.258], [5.577, 8.006, 3.311], [9.198, 8.549, 7.067], [7.874, 6.055, 8.432], [8.02, 8.991, 9.751], [4.146, 6.576, 6.797], [10.196, 6.747, 1.124], [6.843, 5.368, 6.128], [8.065, 3.037, 7.308], [4.716, 6.692, 9.393], [3.651, 7.592, 1.489], [4.675, 0.928, 4.547], [9.237, 0.896, 2.668], [10.162, 8.759, 4.107], [0.113, 2.966, 2.461], [5.781, 1.87, 6.868], [1.05, 2.513, 5.294], [6.266, 0.365, 2.296], [10.119, 5.339, 9.618], [5.274, 5.511, 1.443], [10.822, 3.115, 7.684], [6.433, 2.927, 1.634], [3.827, 3.504, 0.285], [9.434, 3.485, 4.72], [9.616, 5.898, 6.478]], "Sn": [[5.889, 5.999, 7.898], [10.498, 1.808, 4.041], [0.696, 7.408, 4.22], [3.543, 4.604, 1.988], [2.897, 6.806, 8.494], [2.571, 2.165, 10.427], [1.729, 10.483, 1.722], [10.682, 4.891, 2.017], [5.583, 2.172, 3.3], [3.087, 5.36, 5.606], [7.227, 4.797, 1.155], [0.427, 10.106, 9.75], [7.551, 3.378, 5.447], [2.65, 9.188, 6.273]], "W": [[7.732, 10.803, 3.152], [8.263, 7.123, 6.592], [4.292, 2.596, 7.55], [3.84, 8.339, 3.141], [6.733, 10.125, 9.272]]}}, "run_times": ["melt and quench on the learned potential PET-MAD-S 1.6 (with VASP's single points, to correct its pressure), 6 runs (98 to 102 atoms): 3,160 to 7,919 s each on 16 vCPUs (AMD EPYC).", "r²SCAN+rVV10 relaxation in VASP, 6 runs (98 to 102 atoms): 562 to 4,489 s each on 16 vCPUs (AMD EPYC).", "r²SCAN response to a field in VASP, 4 runs (98 to 102 atoms): 1,969 to 3,546 s each on 16 vCPUs (AMD EPYC, Intel Xeon).", "r²SCAN+rVV10 force constants in VASP, 4 runs (98 to 102 atoms): 972 to 1,230 s each on 16 vCPUs (AMD EPYC, Intel Xeon).", "r²SCAN+rVV10 elastic constants in VASP, 6 runs (98 to 102 atoms): 1,293 to 2,608 s each on 16 vCPUs (AMD EPYC, Intel Xeon).", "HSE06 levels in VASP, 4 runs (98 to 102 atoms): 261 to 364 s each on 16 vCPUs (AMD EPYC).", "r²SCAN optical spectrum in VASP, 4 runs (98 to 102 atoms): 1,358 to 2,167 s each on 16 vCPUs (AMD EPYC)."]}